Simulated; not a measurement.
{"formula": "NbCo3", "space_group": "Pm-3m", "property": "optical response and colour of a metal", "method": {"name": "r²SCAN", "program": "dft", "known_error": "In our tests on 21 metals, its reflectance near 633 nm missed the measured one by 4 percentage points in the median, but by 19 to 28 in copper, TiN and AuAl₂, and in an earlier test by 38 in VN."}, "notes": ["The spectrum is that of independent particles, without local fields or spin–orbit coupling. The free electrons' damping isn't calculated, but taken as 0.1 eV. The transitions between bands are smeared by 0.1 eV, and their lifetimes, which would smooth peaks and dips, are left out.", "A reflectance is a flat surface's at normal incidence, and the colour is that of its mirror reflection in daylight. They and ε are means over polarisations. The film is free-standing and has that mean ε, and the sunlight is AM1.5G. The sphere is far smaller than the wavelength, and a value for a range is a mean over photon energy.", "These are the figures of the magnetic order that is given, and can change much with that order. The plasma energy and colour can be far off if the moments are false.", "The lowest plasmon is taken as the first energy at which ε₁ rises through zero with an ε₂ under 2, or under 5 if that zero is sharp. The strongest peak of energy loss can lie far higher. Over 8 eV ε₁ often grazes zero, so the plasmon can be many eV wide, and another zero could have counted. Its energy hasn't been tested against measurement.", "The remaining notes are on the crystal's structure and ground state.", "r²SCAN puts the magnetic metals Cr, Fe and Co too low in energy beside many of their compounds, so one that has been made can seem unstable, most of all where that element is among its competing phases.", "r²SCAN can give a metal moments that are too large, or that the real one lacks, and can choose the wrong order."], "structure": {"cell": {"a": 3.622}, "sites": [["Nb", "1a", 0, 0, 0], ["Co", "3c", 0, 0.5, 0.5]], "relaxed_in": "r²SCAN", "starting_structure": "a calculated one from the Materials Project"}, "values": {"unscreened_plasma_energy_of_free_electrons_eV": 4.33, "lowest_plasmon_eV": 10.11, "interband_onset_eV": null, "reflectance_percent": {"450 nm": 69, "550 nm": 65, "633 nm": 66, "650 nm": 66}, "permittivity_at_633_nm": {"ε1": 12, "ε2": 54}, "interband_ε2": {"0.5 eV": 23, "0.75 eV": 15, "1 eV": 19, "1.25 eV": 28, "1.5 eV": 38, "2 eV": 53, "3 eV": 28, "5 eV": 7.8}, "colour_CIELAB": {"L*": 85, "a*": 2, "b*": -2, "C*": 3}, "sunlight_absorbed_by_an_opaque_piece_percent": 38, "daylight_through_a_10_nm_film_percent": 8, "absorption_of_a_small_sphere_in_water_um2_per_um3": {"400 to 700 nm": 6.3, "700 to 1350 nm": 1.9}, "mean_interband_ε2_from_800_to_2500_nm": 24}, "ground_state": {"method": "r²SCAN", "program": "dft", "energy_above_hull_meV_per_atom": 61, "magnetic_order": "ferromagnetic"}, "notes_on_the_results": {"notes": ["The mean ε₁ first rises through zero at 0.75 eV, but with an ε₂ of 20 that is too damped to count as a plasmon. The lowest zero that is sharp, or has little loss, is the plasmon at 10.11 eV.", "Up to 8 eV, the mean ε₂ of the transitions between bands has local peaks of 56 at 1.9 eV and 6.0 at 6.3 eV. It is already over 1 at 0.3 eV, the lowest energy that is looked at, so no onset is given. A clear window, in which it stays under 1 just above the plasmon, is looked for only where the plasmon lies under 5 eV.", "Between 0.5 and 5 eV, a small sphere of it in water absorbs with its most prominent peak at 0.76 eV, where its cross-section for each volume is 4.0 μm² per μm³ and ε is 1.7 + 19i. By 5 eV that cross-section has risen further, to 50. The sphere's plasmon needs ε₁ near −3.5 and a small ε₂.", "The remaining notes are on the crystal's structure and ground state.", "Another structure of this formula, one from the Materials Project in space group P6_3mc, lies 32 meV per atom below the crystal."]}, "run_times": {"this_property": ["r²SCAN single point with independent-particle optics (4 atoms, 5,488 k-points, 70 bands, k·p interpolation between the k-points, spin-polarised): 2.3 min on 4 vCPUs (Intel Xeon)."]}}